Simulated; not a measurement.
{"title": "On Ni(111) with an adatom, one Ni atom takes 2 Cl and then 1 PMe₃", "sort": "ligands on a metal's adatom", "process": "A model of a step in thermal atomic layer etching. Materials and reagents are varied systematically, so this pair needn't be a known or workable etch.", "surface": "Ni(111) with an adatom. The reacting atom is the added Ni. It starts with 3 Ni as neighbours.", "notation": "Each energy is that of its equation's right side less the left, so it's negative where energy is released. What isn't in square brackets is a gas. PMe₃ is trimethylphosphine.", "series": [{"series": "On metals with an adatom, a metal atom takes 2 Cl and then 1 PMe₃", "what_changes": "the surface", "here": "Ni(111) with an adatom"}, {"series": "On a face-centred cubic metal's (111) face with an adatom, a metal atom takes 2 Cl and then 1 PMe₃", "what_changes": "the metal", "here": "Ni"}, {"series": "On Ni(111) with an adatom, one Ni atom takes 2 Cl and then 1 of a neutral base", "what_changes": "the ligand", "here": "PMe₃"}, {"series": "On Ni(111) with an adatom, one Ni atom takes 2 Cl and then one PMe₃ after another", "what_changes": "their number", "here": 1}], "method": {"slab": "The slab was cut from the crystal at r²SCAN+rVV10's lattice, with 3 atomic layers, of which the lowest is held at the bulk's places. One further atom sits where the crystal would go on. For this record DFT relaxed all but the 25 held atoms of the slab's 76 (Ni₇₆), in a periodic cell of 12.25 by 12.25 Å at 60° (1.30 nm²) that is 25 Å high.", "dft": "Plane-wave PAW DFT in our DFT code, with a cutoff of 570 eV (around which the plane waves fade out), a 3×3 mesh of k-points centred on Γ, Gaussian smearing of 0.1 eV and a dipole correction. Each gas is one molecule in a box, at the same cutoff. Structures were converged on r²SCAN+rVV10's own forces, to 0.03 eV/Å unless a doubt says otherwise, by our optimiser, in which a learned potential only chooses the next point. Each energy is then a single point with a search for lower electronic states, magnetic ones included. That search keeps the metal's magnetic order.", "search": "Each changed surface was searched with the potential PET-MAD-S 1.6, learned from r²SCAN without spin, with D3(BJ) added, in 144 relaxations from random starts, short hot dynamics and ligands placed anew. The lowest forms were then annealed and ranked again by a second learned potential, for further starts. Only forms in which every ligand is whole and bonded to the reacting atom, and no other metal atom has moved by over 1.6 Å, were counted. Each ligand also had to be no more than 0.3 Å further from the adatom than from the terrace. Molecules' shapes and spins were searched with the learned potential OrbMol-v2. DFT relaxed the lowest one or few of each, and its own lowest is given. A lower form may exist.", "crystal": "The bulk crystal is Ni in the space group Fm-3m, relaxed in r²SCAN+rVV10, with a 23×23×23 mesh of k-points."}, "known_errors": ["This sort of step hasn't been checked against measurements on surfaces.", "A search with twice the effort and another seed led DFT to a form of one of the changed surfaces over 0.1 eV lower in 11 of 46 repeated cases (by up to 1.33 eV). Those repeats were made without any deeper search. On halides, slabs with 1.5 to 2.1 times the atoms changed 12 cases' energies by 0.076 eV on average (2.1% of their mean size), and by at most 0.22. VASP, on the same structures and where it found the same total moments, changed 26 cases' energies by 0.035 eV on average (1.3% of their mean size), and by at most 0.18. A finer k-mesh changed 24 cases' energies by 0.007 eV on average (0.2% of their mean size), and by at most 0.08.", "Molecules and crystals passed our check of the changes between like cases, against measured or tabulated enthalpies, which include the vibrations that these energies lack. r²SCAN+rVV10's mean errors, with their shares of the enthalpies' mean size, were 0.17 eV (5%) for 19 sublimations of halides, 0.10 eV (9%) for 13 gaseous dimers and adducts, 0.31 eV (33%) for 9 gas reactions that each exchange two to four F for Cl (half of it from InF₃ alone) and 0.33 eV (35%) for 4 reactions that form gaseous acetylacetonates. In the first two groups its values mostly lie above the enthalpies. On r²SCAN+rVV10's structures the four shares were 4, 8, 50 and 52% in HSE06-D3(BJ); 11, 10, 39 and 46% in rev-vdW-DF2; 43, 42, 41 and 53% in RPBE; 4, 5, 35 and 24% in ωB97M-V.", "Energies are electronic ones, extrapolated to no smearing, with no zero-point, thermal or entropy terms and no spin–orbit coupling. They hold for this slab and coverage, and the slab's size wasn't varied for this case.", "These are differences between minima. No barrier was calculated, nor any decomposition of the ligands, and each gas is the one written molecule, though some would condense or form larger ones."], "doubts": ["Some of these results are doubtful; see the notes after them."], "values": [{"quantity": "energy to take up the last ligand", "definition": "[the surface with 2 Cl on its Ni atom] + PMe₃ → [the surface with 2 Cl and 1 PMe₃ on its Ni atom]", "eV": {"r²SCAN+rVV10": -1.94, "rev-vdW-DF2": -1.73, "RPBE": -0.72}}, {"quantity": "energy for the atom to leave with its ligands", "definition": "[the surface with 2 Cl and 1 PMe₃ on its Ni atom] → [the surface without its Ni atom] + NiCl₂(PMe₃)", "eV": {"r²SCAN+rVV10": 3.55, "rev-vdW-DF2": 2.98, "RPBE": 1.3}}, {"quantity": "energy of the whole removal from this site", "definition": "[the starting surface] + 2 HCl + PMe₃ → [the surface without its Ni atom] + NiCl₂(PMe₃) + H₂", "eV": {"r²SCAN+rVV10": -1.94, "rev-vdW-DF2": -1.65, "RPBE": -1.45}}, {"quantity": "energy of the whole removal from the bulk crystal", "definition": "[one Ni atom's share of the bulk crystal] + 2 HCl + PMe₃ → NiCl₂(PMe₃) + H₂", "eV": {"r²SCAN+rVV10": -0.63, "rev-vdW-DF2": -0.51, "RPBE": -0.45}}], "notes": ["In the search for the surface with 2 Cl and 1 PMe₃ on its Ni atom, the learned potential met a form 1.11 eV below its own lowest, in which a ligand broke up or bonded to another atom than a metal's, and which DFT didn't calculate. That form was passed over, so the state may be metastable.", "For NiCl₂(PMe₃), a form whose total moment is 2 μB larger lies only 0.02 eV higher in r²SCAN+rVV10. The other methods didn't calculate it."], "states": {"about": "All of these are r²SCAN+rVV10's, unless a key names another method. An atom's number is its place in the cell, and a bonded neighbour is any atom within about 1.3 times the sum of the covalent radii. Atoms' moments are Hirshfeld's. Where a molecule has no bound empty level, its LUMO is a state of its box. A d band's centre is taken from 10 eV below the Fermi level to 5 eV above. The dipole is the whole cell's, and is positive where its positive end is on top. Numbers differ from state to state. Positions are those of the reacting atom, its ligands and their bonded neighbours, or of the atoms around a vacancy, with the vacuum along +z.", "each": [{"state": "the starting surface", "formula": "Ni₇₆", "bonded_neighbours_Å": {"Ni76": "Ni68 2.29, Ni63 2.29, Ni64 2.29"}, "bonds_that_tie_it_to_the_surface_Å": {"Ni76": [2.29, 2.29, 2.29]}, "bader_charges_e": {"Ni76": 0.11}, "moments_muB": {"cell": 57.76, "Ni76": 0.97}, "work_function_eV": 4.6, "d_band_centres_from_the_fermi_level_eV": {"Ni76": -1.44}, "cell's_moment_by_method_muB": {"r²SCAN+rVV10": 57.8, "rev-vdW-DF2": 52.6, "RPBE": 52.8}, "dipole_e_Å": 0.22, "positions_Å": "Ni63 7.34 4.24 9.96; Ni64 9.81 4.24 9.96; Ni68 8.58 6.38 9.96; Ni76 8.57 4.95 11.76"}, {"state": "the surface with 2 Cl on its Ni atom", "formula": "Ni₇₆Cl₂", "other_starts_relaxed_by_dft_lie_higher_by_eV": [0.0, 0.0, 0.0, 0.0], "bonded_neighbours_Å": {"Ni76": "Cl77 2.15, Cl78 2.15, Ni63 2.35, Ni68 2.36"}, "bonds_that_tie_it_to_the_surface_Å": {"Ni76": [2.35, 2.36]}, "ligands'_bonds_to_metal_atoms_Å": ["Cl: Cl77–Ni67 2.27, Cl77–Ni76 2.15", "Cl: Cl78–Ni64 2.28, Cl78–Ni76 2.15"], "rise_from_its_starting_place_Å": 0.17, "bader_charges_e": {"Ni76": 0.49, "Cl77": -0.54, "Cl78": -0.54, "sum over the ligands": -1.08}, "moments_muB": {"cell": 57.44, "Ni76": 0.7, "Cl77": 0.03, "Cl78": 0.03}, "work_function_eV": 5.01, "d_band_centres_from_the_fermi_level_eV": {"Ni76": -1.54}, "dipole_e_Å": -0.07}, {"state": "the surface with 2 Cl and 1 PMe₃ on its Ni atom", "formula": "Ni₇₆PC₃H₉Cl₂", "other_starts_relaxed_by_dft_lie_higher_by_eV": [0.31], "bonded_neighbours_Å": {"Ni76": "P78 2.14, Ni64 2.29, Ni63 2.39, Ni68 2.47, Cl91 2.31, Cl77 2.57"}, "bonds_that_tie_it_to_the_surface_Å": {"Ni76": [2.29, 2.39, 2.47]}, "ligands'_bonds_to_metal_atoms_Å": ["Cl: Cl77–Ni62 2.40, Cl77–Ni63 2.39, Cl77–Ni67 2.32, Cl77–Ni76 2.57", "PMe₃: P78–Ni76 2.14", "Cl: Cl91–Ni59 2.26, Cl91–Ni76 2.31"], "rise_from_its_starting_place_Å": 0.07, "bader_charges_e": {"Ni76": 0.32, "Cl77": -0.55, "P78": 1.82, "Cl91": -0.57, "sum over the ligands": -0.86}, "moments_muB": {"cell": 57.52, "Ni76": 0.73, "Cl77": 0.07, "P78": 0.01, "Cl91": 0.05}, "work_function_eV": 4.01, "d_band_centres_from_the_fermi_level_eV": {"Ni76": -1.66}, "cell's_moment_by_method_muB": {"r²SCAN+rVV10": 57.5, "rev-vdW-DF2": 52.4, "RPBE": 52.6}, "dipole_e_Å": 0.65, "positions_Å": "Ni59 8.58 2.13 10.10; Ni62 4.86 4.23 9.99; Ni63 7.32 4.24 9.93; Ni64 9.86 4.26 9.91; Ni67 6.11 6.40 10.02; Ni68 8.61 6.36 9.99; Ni76 8.69 4.71 11.83; Cl77 6.14 5.00 11.87; P78 9.73 5.73 13.40; C79 9.05 5.24 15.02; C80 11.49 5.31 13.55; C81 9.72 7.55 13.48; H82 9.10 4.15 15.11; H83 8.00 5.53 15.07; H84 9.59 5.71 15.84; H85 11.92 5.73 14.46; H86 12.03 5.70 12.68; H87 11.61 4.22 13.55; H88 10.18 7.90 14.41; H89 8.69 7.91 13.42; H90 10.27 7.95 12.63; Cl91 8.67 2.46 12.34"}, {"state": "PMe₃", "formula": "PC₃H₉", "bader_charges_e": {"P1": 1.6}}, {"state": "the surface without its Ni atom", "formula": "Ni₇₅", "moments_muB": {"cell": 57.36}, "work_function_eV": 4.89, "dipole_e_Å": 0.0}, {"state": "NiCl₂(PMe₃)", "formula": "NiPC₃H₉Cl₂", "other_starts_relaxed_by_dft_lie_higher_by_eV": [0.02], "bonded_neighbours_Å": {"Ni1": "P4 2.05, Cl3 2.07, Cl2 2.08"}, "bader_charges_e": {"Ni1": 0.57, "Cl2": -0.58, "Cl3": -0.57, "P4": 2.06}, "homo_lumo_gap_eV": {"r²SCAN+rVV10": 1.51}, "positions_Å": "Ni1 7.95 7.84 8.22; Cl2 7.84 8.88 6.42; Cl3 7.93 6.36 9.67; P4 8.43 9.49 9.34; C5 8.67 9.21 11.11; C6 9.96 10.29 8.79; C7 7.16 10.78 9.25; H8 8.91 10.16 11.60; H9 9.47 8.49 11.26; H10 7.76 8.80 11.54; H11 10.17 11.16 9.41; H12 9.85 10.58 7.75; H13 10.78 9.58 8.86; H14 7.03 11.08 8.21; H15 6.21 10.38 9.61; H16 7.45 11.64 9.86"}, {"state": "HCl", "formula": "HCl", "bonded_neighbours_Å": {"H1": "Cl2 1.28"}, "bader_charges_e": {"H1": 0.29, "Cl2": -0.29}}, {"state": "H₂", "formula": "H₂", "bonded_neighbours_Å": {"H1": "H2 0.74"}, "bader_charges_e": {"H1": 0.0, "H2": 0.0}}]}, "notes_on_the_results": {"doubts": ["The single point of NiCl₂(PMe₃) has a force of 0.18 eV/Å, where the run that made its structure had 0.01."]}, "run_times": ["r²SCAN+rVV10 relaxation in our DFT code, with the learned potential PET-MAD choosing the steps, 10 runs (75 to 91 atoms): 393 to 2,094 s each on 32 vCPUs (AMD EPYC, Intel Xeon).", "r²SCAN+rVV10 single point in our DFT code, with a search for lower electronic states, 10 runs (75 to 91 atoms): 410 to 1,172 s each on 32 vCPUs (AMD EPYC, Intel Xeon).", "rev-vdW-DF2 single point in our DFT code, with a search for lower electronic states, 4 runs (75 to 91 atoms): 137 to 259 s each on 32 vCPUs (AMD EPYC).", "RPBE single point in our DFT code, with a search for lower electronic states, 4 runs (75 to 91 atoms): 139 to 411 s each on 32 vCPUs (AMD EPYC, Intel Xeon).", "search for low forms with the learned potential PET-MAD and D3(BJ), 4 runs (75 to 91 atoms): 993 to 1,544 s each on 16 vCPUs (AMD EPYC).", "anneals by molecular dynamics, and relaxations with a learned potential, and not DFT, 3 runs (75 to 91 atoms): 42 to 148 s each on one shared H100.", "search for a molecule's low forms with the learned potential OrbMol-v2, 4 runs (2 to 16 atoms): 9 to 85 s each on 8 vCPUs (AMD EPYC).", "r²SCAN+rVV10 relaxation of a molecule in our DFT code, with the learned potential OrbMol-v2 choosing the steps, 5 runs (2 to 16 atoms): 10 to 159 s each on 16 vCPUs (AMD EPYC).", "r²SCAN+rVV10 single point of a molecule in our DFT code, with a search for lower electronic states, 3 runs (2 to 13 atoms): 37 to 38 s each on 8 vCPUs (AMD EPYC).", "rev-vdW-DF2 single point of a molecule in our DFT code, with a search for lower electronic states, 4 runs (2 to 16 atoms): 16 to 60 s each on 8 vCPUs (AMD EPYC).", "RPBE single point of a molecule in our DFT code, with a search for lower electronic states, 4 runs (2 to 16 atoms): 8 to 50 s each on 8 vCPUs (AMD EPYC).", "r²SCAN+rVV10 single point of a molecule in our DFT code, with a search for lower electronic states, 2 runs (16 atoms): 94 to 137 s each on 16 vCPUs (AMD EPYC).", "a run of our DFT code that needed more memory (16 atoms): 128 s on 8 vCPUs (AMD EPYC).", "r²SCAN+rVV10 single point of the bulk crystal in our DFT code, with a search for lower electronic states (1 atoms): 4 s on 16 vCPUs (AMD EPYC).", "rev-vdW-DF2 single point of the bulk crystal in our DFT code, with a search for lower electronic states (1 atoms): 5 s on 16 vCPUs (AMD EPYC).", "RPBE single point of the bulk crystal in our DFT code, with a search for lower electronic states (1 atoms): 5 s on 16 vCPUs (AMD EPYC)."]}